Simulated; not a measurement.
{"formula": "LiHC2O2", "space_group": "P-1", "property": "spin–orbit splittings at the band edges", "method": {"name": "r²SCAN with spin–orbit coupling", "program": "dft", "known_error": "In our tests on 11 semiconductors with no atom heavier than tellurium, r²SCAN's split-off energies were typically 5% under the measured ones (in Carrier and Wei, arXiv:cond-mat/0403409), while its gaps are usually too narrow, and its spin splittings have had only one test against measurement (Sakano et al., arXiv:1205.3005)."}, "notes": ["The bands, and so the gap, were made self-consistent with spin–orbit coupling, with no atom moved.", "The crystal has an inversion, which with time reversal keeps every level twofold, so no band's spins are split.", "Coordinates of k are in the reciprocal axes of the conventional cell.", "The remaining notes are on the crystal's structure and ground state.", "The gap in r²SCAN is typically 20 to 30% too narrow, by our tests."], "structure": {"cell": {"a": 3.329, "b": 4.932, "c": 7.445, "alpha": 77.04, "beta": 86.69, "gamma": 78.76}, "sites": [["Li", "2i", 0.0504, 0.3222, 0.3779], ["H", "2i", 0.3568, 0.3225, 0.9499], ["C", "2i", 0.3, 0.0619, 0.7527], ["C", "2i", 0.4175, 0.1058, 0.9323], ["O", "2i", 0.0968, 0.2726, 0.6457], ["O", "2i", 0.3971, 0.8182, 0.7165]], "relaxed_in": "r²SCAN", "starting_structure": "a measured one from the Crystallography Open Database"}, "values": {"r²SCAN_gap_without_the_coupling_eV": 3.59, "r²SCAN_gap_with_the_coupling_eV": 3.59, "valence_top_at": "near k = (0.06, 0.1, 0.27)", "conduction_bottom_at": "near k = (0.53, 0.25, 0.12)", "valence_spin_splitting_meV": 0, "valence_spin_splitting_coefficient_α_eV_Å": 0, "conduction_spin_splitting_meV": 0, "conduction_spin_splitting_coefficient_α_eV_Å": 0}, "ground_state": {"method": "r²SCAN", "program": "dft", "energy_above_hull_meV_per_atom": 159, "magnetic_order": "none"}, "notes_on_the_results": {"notes": ["Without the coupling, neither edge is a threefold level that lies clear of the other bands, so no split-off energy is given."]}, "run_times": {"this_property": ["r²SCAN+SOC single point with band energies (12 atoms, 100 k-points, with a search for the band edges over many further k-points): 7 s on 16 vCPUs (Intel Xeon)."]}}